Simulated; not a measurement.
{"material": "PtBi on ZnO(0001)", "family": "contacts to zinc oxide and gallium oxide", "design": {"semiconductor": "ZnO", "face": "(0001)", "contact": "PtBi"}, "name": "PtBi on ZnO(0001)", "semiconductor": "ZnO", "semiconductor_face": "(0001)", "contact": "PtBi", "contact_structure": "relaxed from COD 9008911", "contact_space_group": "P6_3/mmc", "spin": "none, so any magnetic order is left out", "terminating_element": null, "segregated_element": null, "method": "Periodic cells of alternating semiconductor and contact, each with two interfaces and its own orientation of the contact, which takes the strain. The learned potential PET-MAD chose each cell's endings and arrangement. Our DFT code then relaxed all but the semiconductor's middle in r²SCAN (PAW, 480 eV). A barrier joins r²SCAN's Fermi level to the bulk's HSE06 band edges through the electrostatic potential in that middle, with spin–orbit coupling in the valence edge. It is the named face's, and the interface energy is the mean of that face's and the opposite one's. The interface energy is against the bulk semiconductor and the strained contact, whose strain energy is the learned potential's, at the chemical potentials given, and against the pure element for any added atoms. A relaxation has settled once its forces are under 0.12 eV/Å and the next step promises under 0.03 eV, or once they are under 0.35 eV/Å and two steps have gained under 0.03 eV.", "check_against_measurements": {"summary": "This method failed its comparison with measurements on such contacts. Against published electron barriers of 28 contacts on ZnO and β-Ga₂O₃, it was 0.57 eV off (root mean square), and 0.28 eV too low on average. The difference between two contacts was 0.75 eV off, which is worse than the 0.25 eV of predicting none, as it makes barriers vary with the metal far more than measured ones do. Compounds and interface energies are unchecked. That comparison came before the search was made to favour stoichiometric faces, and a rerun of most of its cases was still worse than predicting none. The calculated gaps of ZnO and β-Ga₂O₃ are only 2.50 and 4.19 eV, against a measured 3.35 (as quoted in Allen's thesis, University of Canterbury, 2008) and 4.88 (as quoted by Mock et al., Physical Review B 96, 245205, 2017), so hole barriers are probably too low. So these values are this method's, and aren't known to be a real contact's.", "properties": {}}, "notes": ["on this polar face the barrier is rough, as the potential's slope in the semiconductor's middle is followed in a straight line to the face", "every interface is clean and at 0 K; the search lets the outer 3 to 4 Å of each crystal mix, which for a reactive metal can take up most or all of the contact, as that may be only 11 Å thick", "the search is short and can miss the lowest arrangement, and the barriers have no image lowering or band bending", "the k-mesh is shifted to leave out the zone's centre, so states at a band's very edge aren't sampled; a negative barrier means that the Fermi level lies in the band, and its size is rough", "VASP supplied the band edges' small steps from the k-mesh to the true extrema, and the spin–orbit shift", "the search could add or remove outer atoms, so the element that meets the contact needn't be the one that usually ends this face"], "caution": "Some of these results are doubtful; see the notes after them.", "electron_barrier_eV": -0.75, "hole_barrier_eV": 3.25, "hse06_band_gap_eV": 2.5, "interface_energy_J_per_m2": 1.01, "values_are": "means over the cells", "cells_without_a_result": 0, "barrier_standard_error_eV": 0.19, "barrier_standard_error_is": "from the 0.27 eV by which such a contact's cells usually scatter", "chemical_potentials_against_the_elements_eV": {"Zn": -1.64, "O": -1.64, "Pt": -0.28, "Bi": -0.28}, "cells": [{"contact_face": "(10-10)", "contact_strains_percent": [1.1, -1.4], "area_angstrom2": 72.7, "formula": "Bi24O69Pt18Zn64", "electron_barrier_eV": -0.79, "hole_barrier_eV": 3.29, "interface_energy_J_per_m2": 0.98, "rough_electron_barrier_at_the_opposite_face_eV": 1.07, "k_mesh": [6, 2, 1], "largest_force_eV_per_angstrom": 0.057, "relaxation_settled": true, "thickest_mixed_layer_angstrom": 0.0, "contact_atoms": 42, "contact_atoms_over_3.6_angstrom_from_the_semiconductors": 27, "structure_from_the_learned_potential": {"lattice_angstrom": [[0.0, 5.61, 0.0], [-12.955, 0.0, 0.0], [-0.003, -2.668, 35.859]], "species": ["Pt", "Pt", "Pt", "Pt", "Pt", "Pt", "Bi", "Bi", "Bi", "Bi", "Bi", "Bi", "O", "O", "O", "O", "O", "O", "O", "Zn", "O", "Zn", "Zn", "Zn", "Zn", "Zn", "Zn", "Zn", "O", "O", "O", "O", "O", "O", "O", "O", "Zn", "Zn", "Zn", "Zn", "Zn", "Zn", "Zn", "Zn", "O", "O", "O", "O", "O", "O", "O", "O", "Zn", "Zn", "Zn", "Zn", "Zn", "Zn", "Zn", "Zn", "O", "O", "O", "O", "O", "O", "O", "O", "Zn", "Zn", "Zn", "Zn", "Zn", "Zn", "Zn", "Zn", "O", "O", "O", "O", "O", "O", "O", "O", "Zn", "Zn", "Zn", "Zn", "Zn", "Zn", "Zn", "Zn", "O", "O", "O", "O", "O", "O", "O", "O", "Zn", "Zn", "Zn", "Zn", "Zn", "Zn", "Zn", "Zn", "O", "O", "O", "O", "O", "O", "O", "O", "Zn", "Zn", "Zn", "Zn", "Zn", "Zn", "Zn", "Zn", "O", "O", "Zn", "Zn", "O", "O", "Zn", "O", "O", "O", "O", "Zn", "Zn", "Zn", "Zn", "Zn", "O", "O", "O", "O", "O", "Bi", "Bi", "Bi", "Bi", "Bi", "Bi", "Pt", "Pt", "Pt", "Pt", "Pt", "Pt", "Bi", "Bi", "Bi", "Bi", "Bi", "Bi", "Pt", "Pt", "Pt", "Pt", "Pt", "Pt", "Bi", "Bi", "Bi", "Bi", "Bi", "Bi"], "cartesian_positions_angstrom": [[-4.851, 2.562, -15.322], [-4.857, 5.336, -15.262], [-0.482, 2.486, -14.852], [-0.493, 5.235, -14.958], [-9.213, 5.23, -14.954], [-9.222, 2.479, -14.848], [-2.828, 3.92, -13.79], [-6.878, 3.91, -13.788], [-11.325, 3.828, -13.541], [-8.404, 1.046, -12.573], [-1.294, 1.069, -12.577], [-4.827, 1.27, -12.79], [-9.652, 0.117, -10.835], [-11.336, 2.905, -10.808], [-0.064, 0.116, -10.827], [-1.589, 2.725, -10.752], [-8.128, 2.725, -10.752], [-4.857, 2.727, -10.731], [-6.496, 5.598, -10.652], [-11.336, 4.783, -10.291], [-3.229, 5.599, -10.651], [-9.819, 1.985, -10.041], [-12.852, 1.984, -10.037], [-6.484, 1.853, -10.034], [-8.085, 4.599, -10.144], [-1.634, 4.603, -10.149], [-3.231, 1.854, -10.029], [-4.862, 4.622, -10.175], [-11.336, 4.721, -8.262], [-9.742, 1.893, -8.096], [-12.93, 1.894, -8.094], [-8.127, 4.658, -8.156], [-6.488, 1.866, -8.072], [-1.59, 4.658, -8.159], [-3.227, 1.866, -8.07], [-4.859, 4.646, -8.148], [-3.238, 5.574, -7.541], [-6.48, 5.574, -7.541], [-8.103, 2.807, -7.483], [-11.336, 2.891, -7.502], [-12.944, 0.003, -7.537], [-9.729, 0.004, -7.536], [-1.614, 2.809, -7.482], [-4.859, 2.8, -7.483], [-9.722, 0.004, -5.553], [-11.336, 2.827, -5.532], [-6.482, -0.009, -5.546], [-8.102, 2.807, -5.511], [-3.235, -0.009, -5.547], [-4.859, 2.8, -5.507], [0.005, 0.004, -5.553], [-1.615, 2.808, -5.511], [-11.337, 4.691, -4.901], [0.006, 1.87, -4.911], [-8.101, 4.682, -4.909], [-9.724, 1.87, -4.911], [-4.859, 4.676, -4.912], [-6.48, 1.857, -4.912], [-1.617, 4.682, -4.909], [-3.238, 1.857, -4.912], [-11.336, 4.675, -2.929], [0.0, 1.87, -2.929], [-8.097, 4.675, -2.929], [-9.716, 1.87, -2.929], [-4.858, 4.675, -2.929], [-6.478, 1.87, -2.929], [-1.619, 4.675, -2.929], [-3.239, 1.87, -2.929], [-9.716, 0.0, -2.296], [-11.336, 2.805, -2.296], [-6.478, 0.0, -2.296], [-8.097, 2.805, -2.296], [-3.239, 0.0, -2.296], [-4.858, 2.805, -2.296], [0.0, 0.0, -2.296], [-1.619, 2.805, -2.296], [-9.716, 0.0, -0.316], [-11.336, 2.805, -0.316], [-6.478, 0.0, -0.316], [-8.097, 2.805, -0.316], [-3.239, 0.0, -0.316], [-4.858, 2.805, -0.316], [0.0, 0.0, -0.316], [-1.619, 2.805, -0.316], [-11.336, 4.675, 0.316], [0.0, 1.87, 0.316], [-8.097, 4.675, 0.316], [-9.716, 1.87, 0.316], [-4.858, 4.675, 0.316], [-6.478, 1.87, 0.316], [-1.619, 4.675, 0.316], [-3.239, 1.87, 0.316], [-11.336, 4.675, 2.296], [0.0, 1.87, 2.296], [-8.097, 4.675, 2.296], [-9.716, 1.87, 2.296], [-4.858, 4.675, 2.296], [-6.478, 1.87, 2.296], [-1.619, 4.675, 2.296], [-3.239, 1.87, 2.296], [-9.716, 0.0, 2.929], [-11.336, 2.805, 2.929], [-6.478, 0.0, 2.929], [-8.097, 2.805, 2.929], [-3.239, 0.0, 2.929], [-4.858, 2.805, 2.929], [0.0, 0.0, 2.929], [-1.619, 2.805, 2.929], [-9.727, 0.004, 4.944], [-11.336, 2.816, 4.924], [-6.468, -0.01, 4.918], [-8.095, 2.803, 4.917], [-3.251, -0.01, 4.918], [-4.86, 2.806, 4.943], [0.008, 0.004, 4.945], [-1.623, 2.802, 4.916], [-11.337, 4.663, 5.531], [-0.002, 1.888, 5.513], [-8.089, 4.672, 5.49], [-9.718, 1.888, 5.514], [-4.861, 4.68, 5.549], [-6.488, 1.852, 5.502], [-1.632, 4.671, 5.488], [-3.232, 1.852, 5.502], [-1.615, 4.685, 7.483], [-8.107, 4.687, 7.484], [-12.974, 0.027, 7.962], [-9.704, 0.027, 7.972], [-3.23, 1.831, 7.504], [-6.489, 1.829, 7.504], [-4.861, 2.761, 7.926], [-0.009, 1.91, 7.509], [-9.709, 1.91, 7.509], [-4.861, 4.656, 7.574], [-11.338, 4.657, 7.603], [-1.663, 2.838, 8.145], [-8.058, 2.839, 8.144], [-6.515, 5.573, 8.211], [-3.208, 5.574, 8.208], [-11.338, 2.776, 8.246], [-1.643, 2.894, 10.074], [-8.07, 2.898, 10.073], [-6.6, 5.628, 10.16], [-11.336, 2.167, 10.122], [-3.124, 0.013, 10.156], [-0.399, 1.25, 10.732], [-9.309, 1.251, 10.73], [-4.858, 1.256, 10.71], [-7.101, 4.1, 11.819], [-2.604, 4.101, 11.818], [-11.33, 4.047, 11.902], [-4.851, 2.76, 13.081], [-9.333, 2.583, 13.162], [-0.378, 2.587, 13.161], [-4.858, 5.56, 13.15], [-9.151, 5.394, 13.225], [-0.56, 5.398, 13.228], [-2.672, 1.325, 14.421], [-7.036, 1.324, 14.421], [-11.33, 1.066, 14.576], [-4.854, 4.118, 15.662], [-9.206, 3.967, 15.737], [-0.502, 3.968, 15.739], [-7.027, 2.656, 16.969], [-11.33, 2.562, 17.077], [-2.68, 2.656, 16.969], [-7.069, 5.458, 16.936], [-11.333, 5.341, 17.132], [-2.645, 5.458, 16.936], [-4.854, 1.248, 18.093], [-9.178, 1.194, 18.328], [-0.529, 1.194, 18.326], [-7.076, 4.046, 19.519], [-11.333, 4.006, 19.733], [-2.632, 4.046, 19.518]]}, "structure_relaxed_in_r2scan": {"lattice_angstrom": [[0.0, 5.61, 0.0], [-12.955, 0.0, 0.0], [0.004, -2.64, 35.818]], "species": ["Pt", "Pt", "Pt", "Pt", "Pt", "Pt", "Bi", "Bi", "Bi", "Bi", "Bi", "Bi", "O", "O", "O", "O", "O", "O", "O", "Zn", "O", "Zn", "Zn", "Zn", "Zn", "Zn", "Zn", "Zn", "O", "O", "O", "O", "O", "O", "O", "O", "Zn", "Zn", "Zn", "Zn", "Zn", "Zn", "Zn", "Zn", "O", "O", "O", "O", "O", "O", "O", "O", "Zn", "Zn", "Zn", "Zn", "Zn", "Zn", "Zn", "Zn", "O", "O", "O", "O", "O", "O", "O", "O", "Zn", "Zn", "Zn", "Zn", "Zn", "Zn", "Zn", "Zn", "O", "O", "O", "O", "O", "O", "O", "O", "Zn", "Zn", "Zn", "Zn", "Zn", "Zn", "Zn", "Zn", "O", "O", "O", "O", "O", "O", "O", "O", "Zn", "Zn", "Zn", "Zn", "Zn", "Zn", "Zn", "Zn", "O", "O", "O", "O", "O", "O", "O", "O", "Zn", "Zn", "Zn", "Zn", "Zn", "Zn", "Zn", "Zn", "O", "O", "Zn", "Zn", "O", "O", "Zn", "O", "O", "O", "O", "Zn", "Zn", "Zn", "Zn", "Zn", "O", "O", "O", "O", "O", "Bi", "Bi", "Bi", "Bi", "Bi", "Bi", "Pt", "Pt", "Pt", "Pt", "Pt", "Pt", "Bi", "Bi", "Bi", "Bi", "Bi", "Bi", "Pt", "Pt", "Pt", "Pt", "Pt", "Pt", "Bi", "Bi", "Bi", "Bi", "Bi", "Bi"], "cartesian_positions_angstrom": [[-4.869, 2.566, -15.209], [-4.868, 5.318, -15.18], [-0.494, 2.502, -14.909], [-0.455, 5.28, -15.041], [-9.259, 5.251, -15.007], [-9.217, 2.471, -14.853], [-2.739, 3.958, -13.822], [-6.959, 3.936, -13.8], [-11.338, 3.816, -13.576], [-8.375, 1.028, -12.586], [-1.321, 1.105, -12.618], [-4.711, 1.248, -12.754], [-9.636, 0.122, -10.847], [-11.334, 2.924, -10.78], [-0.078, 0.119, -10.801], [-1.602, 2.722, -10.73], [-8.112, 2.708, -10.741], [-4.846, 2.698, -10.713], [-6.494, 5.568, -10.616], [-11.344, 4.803, -10.296], [-3.248, 5.576, -10.594], [-9.816, 1.988, -10.05], [-12.855, 1.983, -10.048], [-6.478, 1.829, -10.028], [-8.096, 4.584, -10.141], [-1.625, 4.607, -10.148], [-3.216, 1.839, -9.998], [-4.869, 4.592, -10.152], [-11.333, 4.73, -8.256], [-9.741, 1.894, -8.097], [-12.929, 1.899, -8.091], [-8.135, 4.653, -8.147], [-6.489, 1.858, -8.057], [-1.588, 4.657, -8.144], [-3.226, 1.86, -8.036], [-4.864, 4.632, -8.119], [-3.237, 5.563, -7.542], [-6.487, 5.567, -7.544], [-8.105, 2.804, -7.486], [-11.334, 2.897, -7.516], [-12.943, 0.011, -7.545], [-9.73, 0.011, -7.537], [-1.607, 2.811, -7.479], [-4.862, 2.788, -7.47], [-9.722, 0.002, -5.545], [-11.334, 2.826, -5.532], [-6.484, -0.015, -5.539], [-8.104, 2.803, -5.506], [-3.235, -0.015, -5.536], [-4.86, 2.794, -5.489], [0.006, 0.002, -5.548], [-1.612, 2.804, -5.499], [-11.337, 4.689, -4.909], [0.011, 1.869, -4.92], [-8.103, 4.678, -4.916], [-9.726, 1.87, -4.919], [-4.86, 4.674, -4.918], [-6.483, 1.852, -4.918], [-1.614, 4.681, -4.917], [-3.234, 1.853, -4.919], [-11.336, 4.675, -2.929], [0.0, 1.87, -2.929], [-8.097, 4.675, -2.929], [-9.716, 1.87, -2.929], [-4.858, 4.675, -2.929], [-6.478, 1.87, -2.929], [-1.619, 4.675, -2.929], [-3.239, 1.87, -2.929], [-9.716, 0.0, -2.296], [-11.336, 2.805, -2.296], [-6.478, 0.0, -2.296], [-8.097, 2.805, -2.296], [-3.239, 0.0, -2.296], [-4.858, 2.805, -2.296], [0.0, 0.0, -2.296], [-1.619, 2.805, -2.296], [-9.716, 0.0, -0.316], [-11.336, 2.805, -0.316], [-6.478, 0.0, -0.316], [-8.097, 2.805, -0.316], [-3.239, 0.0, -0.316], [-4.858, 2.805, -0.316], [0.0, 0.0, -0.316], [-1.619, 2.805, -0.316], [-11.336, 4.675, 0.316], [0.0, 1.87, 0.316], [-8.097, 4.675, 0.316], [-9.716, 1.87, 0.316], [-4.858, 4.675, 0.316], [-6.478, 1.87, 0.316], [-1.619, 4.675, 0.316], [-3.239, 1.87, 0.316], [-11.336, 4.675, 2.296], [0.0, 1.87, 2.296], [-8.097, 4.675, 2.296], [-9.716, 1.87, 2.296], [-4.858, 4.675, 2.296], [-6.478, 1.87, 2.296], [-1.619, 4.675, 2.296], [-3.239, 1.87, 2.296], [-9.716, 0.0, 2.929], [-11.336, 2.805, 2.929], [-6.478, 0.0, 2.929], [-8.097, 2.805, 2.929], [-3.239, 0.0, 2.929], [-4.858, 2.805, 2.929], [0.0, 0.0, 2.929], [-1.619, 2.805, 2.929], [-9.732, -0.005, 4.932], [-11.336, 2.818, 4.916], [-6.464, -0.018, 4.911], [-8.093, 2.796, 4.906], [-3.253, -0.018, 4.91], [-4.858, 2.798, 4.923], [0.015, -0.005, 4.932], [-1.624, 2.796, 4.906], [-11.336, 4.662, 5.57], [0.001, 1.881, 5.518], [-8.089, 4.67, 5.498], [-9.718, 1.881, 5.518], [-4.858, 4.662, 5.569], [-6.48, 1.849, 5.516], [-1.628, 4.67, 5.498], [-3.237, 1.849, 5.516], [-1.606, 4.687, 7.477], [-8.111, 4.687, 7.478], [-12.981, 0.03, 8.036], [-9.692, 0.03, 8.034], [-3.233, 1.825, 7.497], [-6.485, 1.825, 7.497], [-4.858, 2.734, 8.046], [-0.005, 1.898, 7.495], [-9.712, 1.898, 7.495], [-4.859, 4.62, 7.572], [-11.336, 4.666, 7.632], [-1.66, 2.83, 8.143], [-8.058, 2.83, 8.145], [-6.508, 5.564, 8.208], [-3.21, 5.564, 8.209], [-11.336, 2.769, 8.255], [-1.574, 2.937, 10.054], [-8.147, 2.938, 10.056], [-6.555, 5.64, 10.141], [-11.335, 2.173, 10.122], [-3.165, 0.028, 10.143], [-0.393, 1.298, 10.77], [-9.325, 1.298, 10.771], [-4.86, 1.281, 10.738], [-7.058, 4.118, 11.808], [-2.656, 4.116, 11.806], [-11.333, 4.097, 11.952], [-4.857, 2.818, 13.104], [-9.386, 2.604, 13.205], [-0.328, 2.606, 13.201], [-4.859, 5.604, 13.18], [-9.05, 5.38, 13.248], [-0.664, 5.38, 13.242], [-2.672, 1.37, 14.422], [-7.043, 1.372, 14.427], [-11.336, 1.02, 14.523], [-4.857, 4.115, 15.673], [-9.183, 3.974, 15.768], [-0.523, 3.979, 15.768], [-7.017, 2.664, 17.071], [-11.327, 2.576, 17.03], [-2.701, 2.666, 17.062], [-7.06, 5.472, 16.893], [-11.327, 5.38, 17.089], [-2.654, 5.475, 16.891], [-4.857, 1.216, 18.122], [-9.173, 1.21, 18.307], [-0.531, 1.217, 18.294], [-7.058, 4.073, 19.537], [-11.322, 4.086, 19.642], [-2.66, 4.081, 19.525]]}}, {"contact_face": "(0001)", "contact_strains_percent": [-2.1, -2.1], "area_angstrom2": 63.6, "formula": "Bi24O59Pt20Zn56", "electron_barrier_eV": -0.71, "hole_barrier_eV": 3.21, "interface_energy_J_per_m2": 1.04, "rough_electron_barrier_at_the_opposite_face_eV": 1.18, "k_mesh": [4, 4, 1], "largest_force_eV_per_angstrom": 0.094, "relaxation_settled": true, "thickest_mixed_layer_angstrom": 0.0, "contact_atoms": 44, "contact_atoms_over_3.6_angstrom_from_the_semiconductors": 34, "structure_from_the_learned_potential": {"lattice_angstrom": [[-1.619, 8.415, 0.0], [-6.478, -5.61, 0.0], [-1.351, -2.989, 38.376]], "species": ["Bi", "Bi", "Bi", "Bi", "Pt", "Pt", "Pt", "Pt", "Bi", "Bi", "Bi", "Bi", "O", "O", "O", "O", "O", "O", "O", "Zn", "Zn", "Zn", "Zn", "Zn", "Zn", "Zn", "O", "O", "O", "O", "O", "O", "O", "Zn", "Zn", "Zn", "Zn", "Zn", "Zn", "Zn", "O", "O", "O", "O", "O", "O", "O", "Zn", "Zn", "Zn", "Zn", "Zn", "Zn", "Zn", "O", "O", "O", "O", "O", "O", "O", "Zn", "Zn", "Zn", "Zn", "Zn", "Zn", "Zn", "O", "O", "O", "O", "O", "O", "O", "Zn", "Zn", "Zn", "Zn", "Zn", "Zn", "Zn", "O", "O", "O", "O", "O", "O", "O", "Zn", "Zn", "Zn", "Zn", "Zn", "Zn", "Zn", "O", "O", "O", "O", "O", "O", "O", "Zn", "Zn", "Zn", "Zn", "Zn", "Zn", "Zn", "O", "O", "O", "Zn", "Zn", "O", "Zn", "O", "O", "Zn", "O", "Zn", "Zn", "Zn", "O", "O", "O", "Bi", "Bi", "Bi", "Bi", "Pt", "Pt", "Pt", "Pt", "Bi", "Bi", "Bi", "Bi", "Pt", "Pt", "Pt", "Pt", "Bi", "Bi", "Bi", "Bi", "Pt", "Pt", "Pt", "Pt", "Bi", "Bi", "Bi", "Bi", "Pt", "Pt", "Pt", "Pt"], "cartesian_positions_angstrom": [[-2.458, 2.353, -15.714], [-1.598, -1.873, -15.708], [-4.864, -4.684, -15.611], [-5.686, -0.504, -15.713], [-0.823, 0.507, -14.229], [-1.629, 4.667, -14.276], [-4.019, -2.368, -14.222], [-4.903, 1.835, -14.232], [-3.245, -0.01, -13.024], [-0.117, 2.804, -12.831], [-0.765, 6.909, -12.827], [-4.001, 4.28, -12.824], [-1.512, 2.785, -10.818], [-3.241, 0.001, -10.769], [-1.567, 8.306, -10.693], [-6.514, 0.106, -10.821], [-3.31, 5.528, -10.818], [-4.789, 2.911, -10.694], [-4.978, -2.797, -10.686], [-1.621, 4.675, -10.19], [-3.188, 1.936, -10.174], [-1.588, -1.012, -10.174], [-4.945, -0.925, -10.174], [-6.478, -3.886, -10.024], [-6.351, 1.944, -10.025], [-4.98, 4.755, -10.02], [-1.626, -0.951, -8.183], [-3.22, 1.872, -8.183], [-6.486, -3.761, -8.071], [-1.618, 4.676, -8.197], [-4.868, -0.918, -8.181], [-6.452, 1.874, -8.071], [-4.872, 4.695, -8.069], [-4.882, -2.773, -7.494], [-4.819, 2.81, -7.492], [-3.223, 5.61, -7.514], [-6.486, -0.012, -7.515], [-3.238, -0.0, -7.554], [-1.626, 2.818, -7.515], [-1.634, 8.379, -7.493], [-4.862, -2.794, -5.519], [-6.48, -0.003, -5.539], [-3.239, 0.002, -5.566], [-4.849, 2.804, -5.518], [-0.006, -0.006, -5.519], [-1.622, 2.811, -5.539], [-3.233, 5.612, -5.537], [-6.481, -3.741, -4.91], [-1.62, 4.675, -4.902], [-4.855, -0.924, -4.906], [-6.475, 1.868, -4.91], [-1.631, -0.936, -4.906], [-3.232, 1.862, -4.906], [-4.859, 4.679, -4.91], [-6.478, -3.74, -2.929], [-1.619, 4.675, -2.929], [-4.858, -0.935, -2.929], [-6.478, 1.87, -2.929], [-1.619, -0.935, -2.929], [-3.239, 1.87, -2.929], [-4.858, 4.675, -2.929], [-4.858, -2.805, -2.296], [-6.478, 0.0, -2.296], [-3.239, 0.0, -2.296], [-4.858, 2.805, -2.296], [0.0, 0.0, -2.296], [-1.619, 2.805, -2.296], [-3.239, 5.61, -2.296], [-4.858, -2.805, -0.316], [-6.478, 0.0, -0.316], [-3.239, 0.0, -0.316], [-4.858, 2.805, -0.316], [0.0, 0.0, -0.316], [-1.619, 2.805, -0.316], [-3.239, 5.61, -0.316], [-6.478, -3.74, 0.316], [-1.619, 4.675, 0.316], [-4.858, -0.935, 0.316], [-6.478, 1.87, 0.316], [-1.619, -0.935, 0.316], [-3.239, 1.87, 0.316], [-4.858, 4.675, 0.316], [-6.478, -3.74, 2.296], [-1.619, 4.675, 2.296], [-4.858, -0.935, 2.296], [-6.478, 1.87, 2.296], [-1.619, -0.935, 2.296], [-3.239, 1.87, 2.296], [-4.858, 4.675, 2.296], [-4.858, -2.805, 2.929], [-6.478, 0.0, 2.929], [-3.239, 0.0, 2.929], [-4.858, 2.805, 2.929], [0.0, 0.0, 2.929], [-1.619, 2.805, 2.929], [-3.239, 5.61, 2.929], [-4.844, -2.861, 4.907], [-6.47, 0.023, 4.897], [-3.237, 0.016, 4.909], [-4.863, 2.804, 4.915], [-0.02, -0.009, 4.964], [-1.602, 2.839, 4.919], [-3.251, 5.599, 4.976], [-6.484, -3.722, 5.528], [-1.579, 4.699, 5.535], [-4.864, -0.969, 5.432], [-6.462, 1.867, 5.529], [-1.659, -0.936, 5.51], [-3.228, 1.895, 5.495], [-4.872, 4.635, 5.586], [-4.861, -1.065, 7.355], [-3.194, 1.917, 7.456], [-6.523, -3.745, 7.55], [-4.824, 2.64, 8.289], [-0.053, -0.015, 7.865], [-4.836, 4.58, 7.634], [-3.22, 5.576, 7.929], [-1.506, 4.802, 7.547], [-1.728, -0.923, 7.623], [-6.303, 0.009, 8.237], [-6.498, 1.908, 7.54], [-1.632, 2.89, 8.144], [-3.411, 0.056, 8.05], [-4.854, -2.844, 8.178], [-4.797, 0.659, 9.442], [-1.968, 3.24, 10.008], [-5.19, -2.399, 10.014], [-4.02, 3.456, 11.052], [-6.824, -3.189, 11.26], [-4.146, -0.679, 11.129], [-7.799, 0.769, 11.238], [-3.675, 5.752, 12.573], [-7.074, 2.982, 12.675], [-6.268, -1.011, 12.82], [-3.06, 1.711, 12.843], [-4.543, -3.028, 14.006], [-2.16, 4.002, 14.203], [-5.433, 1.272, 14.168], [-1.419, -0.24, 14.004], [-2.979, 1.649, 15.646], [-6.167, -1.15, 15.618], [-3.805, 5.891, 15.519], [-7.091, 3.119, 15.533], [-7.022, -3.474, 16.989], [-3.767, -0.684, 16.989], [-7.844, 0.752, 16.95], [-4.63, 3.564, 16.981], [-2.979, 1.677, 18.422], [-6.214, -1.137, 18.413], [-3.786, 5.884, 18.4], [-7.033, 3.079, 18.405], [-2.175, 4.032, 19.828], [-5.422, 1.201, 19.828], [-1.344, -0.201, 19.84], [-4.594, -3.004, 19.852], [-2.984, 1.681, 21.215], [-6.246, -1.128, 21.255], [-3.78, 5.904, 21.263], [-7.013, 3.058, 21.264]]}, "structure_relaxed_in_r2scan": {"lattice_angstrom": [[-1.619, 8.415, 0.0], [-6.478, -5.61, 0.0], [-1.352, -2.98, 38.347]], "species": ["Bi", "Bi", "Bi", "Bi", "Pt", "Pt", "Pt", "Pt", "Bi", "Bi", "Bi", "Bi", "O", "O", "O", "O", "O", "O", "O", "Zn", "Zn", "Zn", "Zn", "Zn", "Zn", "Zn", "O", "O", "O", "O", "O", "O", "O", "Zn", "Zn", "Zn", "Zn", "Zn", "Zn", "Zn", "O", "O", "O", "O", "O", "O", "O", "Zn", "Zn", "Zn", "Zn", "Zn", "Zn", "Zn", "O", "O", "O", "O", "O", "O", "O", "Zn", "Zn", "Zn", "Zn", "Zn", "Zn", "Zn", "O", "O", "O", "O", "O", "O", "O", "Zn", "Zn", "Zn", "Zn", "Zn", "Zn", "Zn", "O", "O", "O", "O", "O", "O", "O", "Zn", "Zn", "Zn", "Zn", "Zn", "Zn", "Zn", "O", "O", "O", "O", "O", "O", "O", "Zn", "Zn", "Zn", "Zn", "Zn", "Zn", "Zn", "O", "O", "O", "Zn", "Zn", "O", "Zn", "O", "O", "Zn", "O", "Zn", "Zn", "Zn", "O", "O", "O", "Bi", "Bi", "Bi", "Bi", "Pt", "Pt", "Pt", "Pt", "Bi", "Bi", "Bi", "Bi", "Pt", "Pt", "Pt", "Pt", "Bi", "Bi", "Bi", "Bi", "Pt", "Pt", "Pt", "Pt", "Bi", "Bi", "Bi", "Bi", "Pt", "Pt", "Pt", "Pt"], "cartesian_positions_angstrom": [[-2.447, 2.372, -15.719], [-1.595, -1.874, -15.702], [-4.861, -4.671, -15.643], [-5.706, -0.485, -15.716], [-0.823, 0.501, -14.236], [-1.631, 4.669, -14.254], [-4.038, -2.364, -14.234], [-4.895, 1.838, -14.234], [-3.246, -0.02, -13.022], [-0.08, 2.798, -12.862], [-0.796, 6.936, -12.85], [-4.04, 4.21, -12.865], [-1.514, 2.786, -10.778], [-3.241, -0.003, -10.77], [-1.566, 8.308, -10.649], [-6.514, 0.104, -10.783], [-3.301, 5.532, -10.765], [-4.787, 2.908, -10.655], [-4.974, -2.797, -10.646], [-1.621, 4.675, -10.194], [-3.183, 1.936, -10.176], [-1.586, -1.016, -10.172], [-4.947, -0.924, -10.176], [-6.484, -3.877, -10.021], [-6.35, 1.935, -10.022], [-4.965, 4.761, -10.021], [-1.629, -0.947, -8.164], [-3.221, 1.87, -8.17], [-6.487, -3.762, -8.052], [-1.617, 4.675, -8.175], [-4.867, -0.917, -8.168], [-6.451, 1.874, -8.054], [-4.872, 4.695, -8.051], [-4.882, -2.772, -7.503], [-4.817, 2.812, -7.501], [-3.222, 5.61, -7.522], [-6.486, -0.012, -7.521], [-3.239, 0.001, -7.555], [-1.626, 2.819, -7.522], [-1.633, 8.379, -7.501], [-4.862, -2.795, -5.512], [-6.479, -0.005, -5.529], [-3.238, 0.001, -5.554], [-4.847, 2.804, -5.511], [-0.005, -0.008, -5.511], [-1.623, 2.81, -5.53], [-3.232, 5.611, -5.529], [-6.48, -3.741, -4.922], [-1.619, 4.675, -4.912], [-4.854, -0.925, -4.915], [-6.473, 1.868, -4.921], [-1.629, -0.937, -4.916], [-3.231, 1.863, -4.915], [-4.858, 4.68, -4.922], [-6.478, -3.74, -2.929], [-1.619, 4.675, -2.929], [-4.858, -0.935, -2.929], [-6.478, 1.87, -2.929], [-1.619, -0.935, -2.929], [-3.239, 1.87, -2.929], [-4.858, 4.675, -2.929], [-4.858, -2.805, -2.296], [-6.478, 0.0, -2.296], [-3.239, 0.0, -2.296], [-4.858, 2.805, -2.296], [0.0, 0.0, -2.296], [-1.619, 2.805, -2.296], [-3.239, 5.61, -2.296], [-4.858, -2.805, -0.316], [-6.478, 0.0, -0.316], [-3.239, 0.0, -0.316], [-4.858, 2.805, -0.316], [0.0, 0.0, -0.316], [-1.619, 2.805, -0.316], [-3.239, 5.61, -0.316], [-6.478, -3.74, 0.316], [-1.619, 4.675, 0.316], [-4.858, -0.935, 0.316], [-6.478, 1.87, 0.316], [-1.619, -0.935, 0.316], [-3.239, 1.87, 0.316], [-4.858, 4.675, 0.316], [-6.478, -3.74, 2.296], [-1.619, 4.675, 2.296], [-4.858, -0.935, 2.296], [-6.478, 1.87, 2.296], [-1.619, -0.935, 2.296], [-3.239, 1.87, 2.296], [-4.858, 4.675, 2.296], [-4.858, -2.805, 2.929], [-6.478, 0.0, 2.929], [-3.239, 0.0, 2.929], [-4.858, 2.805, 2.929], [0.0, 0.0, 2.929], [-1.619, 2.805, 2.929], [-3.239, 5.61, 2.929], [-4.843, -2.87, 4.895], [-6.466, 0.02, 4.885], [-3.231, 0.016, 4.897], [-4.86, 2.803, 4.904], [-0.018, -0.016, 4.958], [-1.595, 2.839, 4.91], [-3.25, 5.595, 4.97], [-6.481, -3.725, 5.544], [-1.572, 4.699, 5.549], [-4.86, -0.973, 5.429], [-6.452, 1.864, 5.545], [-1.661, -0.939, 5.53], [-3.224, 1.898, 5.503], [-4.874, 4.632, 5.607], [-4.843, -1.08, 7.338], [-3.185, 1.916, 7.451], [-6.513, -3.764, 7.55], [-4.816, 2.618, 8.334], [-0.033, -0.036, 7.873], [-4.83, 4.569, 7.634], [-3.208, 5.559, 7.945], [-1.495, 4.792, 7.546], [-1.72, -0.935, 7.63], [-6.281, -0.024, 8.256], [-6.481, 1.888, 7.542], [-1.618, 2.876, 8.165], [-3.402, 0.051, 8.06], [-4.839, -2.852, 8.206], [-4.775, 0.636, 9.43], [-1.957, 3.239, 10.012], [-5.245, -2.342, 9.994], [-4.004, 3.434, 11.054], [-6.822, -3.157, 11.289], [-4.14, -0.634, 11.185], [-7.802, 0.797, 11.228], [-3.64, 5.724, 12.576], [-7.098, 2.988, 12.684], [-6.318, -0.958, 12.82], [-3.056, 1.668, 12.84], [-4.563, -3.032, 14.035], [-2.196, 3.984, 14.25], [-5.446, 1.292, 14.183], [-1.427, -0.269, 14.024], [-2.959, 1.621, 15.637], [-6.2, -1.146, 15.598], [-3.825, 5.886, 15.555], [-7.091, 3.125, 15.546], [-7.006, -3.448, 16.983], [-3.788, -0.663, 16.968], [-7.833, 0.772, 16.945], [-4.622, 3.578, 16.977], [-2.976, 1.668, 18.397], [-6.221, -1.136, 18.411], [-3.788, 5.906, 18.399], [-7.024, 3.104, 18.408], [-2.192, 4.012, 19.827], [-5.44, 1.193, 19.829], [-1.345, -0.21, 19.853], [-4.6, -2.995, 19.85], [-2.995, 1.68, 21.169], [-6.246, -1.119, 21.23], [-3.78, 5.898, 21.239], [-7.02, 3.093, 21.24]]}}], "notes_on_the_results": {"known_limit": "This design's search didn't favour stoichiometric faces.", "notes": ["the chemical potentials given are in the middle of the range that the two crystals allow; the search could add or remove atoms at those, as if from a reservoir, and the interface energy includes what that gained; had the two crystals been their only source, with pure elements left over, the same cells would give about 1.9 J/m², or less if those elements reacted in turn", "at electron barriers under 0.37 eV the Fermi level is inside r²SCAN's own conduction band, whose electrons may hold the barrier up"]}, "run_times": ["structure search with the learned potential PET-MAD, 2 runs (159 to 175 atoms): 493 to 564 s each on 16 vCPUs (AMD EPYC, Intel Xeon).", "r²SCAN relaxation in our DFT code, 2 runs (159 to 175 atoms): 183 to 508 s each on 16 vCPUs (AMD EPYC, Intel Xeon).", "r²SCAN single point in our DFT code (175 atoms): 1,146 s on 16 vCPUs (AMD EPYC).", "r²SCAN single point in our DFT code (159 atoms): 186 s on 16 vCPUs (AMD EPYC)."]}